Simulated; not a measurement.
{"formula": "BaCa3Au", "space_group": "Pm-3m", "property": "orbital make-up of the electronic states", "method": {"name": "r²SCAN, with Löwdin's projections of the states", "program": "our DFT code", "known_error": "In our tests on 61 crystals, our DFT code and VASP agreed within 0.05 eV on a centre and 1 point on a share nine times in ten, but another choice of orbitals often changes a share by 10 to 60% of itself, and typically moves a centre by 0.1 eV, or by 0.3 for an early metal's d and 0.7 for a metal's p."}, "notes": ["Our DFT code projects the states on free atoms' orbitals, made orthogonal by Löwdin's method, and our own script averages over energy, so counts and shares are approximate.", "The values leave out spin–orbit coupling.", "The remaining notes are on the crystal's structure and ground state.", "r²SCAN can give a metal moments that are too large, or that the real one lacks, and can choose the wrong order."], "caution": "Some of these results are doubtful; see the notes after them.", "values": {"filled_shells": null, "shares_at_the_fermi_level_percent": null}, "structure": {"cell": {"a": 5.899}, "sites": [["Ba", "1a", 0, 0, 0], ["Ca", "3c", 0, 0.5, 0.5], ["Au", "1b", 0.5, 0.5, 0.5]], "relaxed_in": "r²SCAN", "starting_structure": "a calculated one from the Alexandria database"}, "ground_state": {"method": "r²SCAN", "program": "our DFT code", "energy_above_hull_meV_per_atom": 26, "magnetic_order": "ferromagnetic"}, "notes_on_the_results": {"notes": ["A run for this analysis departs from the ground state's: a moment differs by 0.30 μB. So one of the two isn't converged, or they are in different states. For that reason its figures, which follow, don't count as the crystal's values. Filled states per atom, of the shells that this analysis covers, with their centre, and in brackets their mean energies around the 10% and the 90% mark: Ba 5p, 6.0 electrons at −14.70 eV (−14.72 to −14.66); Au 5d, 9.9 electrons at −4.99 eV (−5.17 to −4.90). Energies are from the Fermi level, and states are counted down to −12 eV, or −17 for Ba 5p. A shell may have gaps between its marks, and a little weight in a distant band can pull either one far out.", "A run for this analysis departs from the ground state's: a moment differs by 0.30 μB. So one of the two isn't converged, or they are in different states. For that reason its figures, which follow, don't count as the crystal's values. States at the Fermi level, per eV and per atom of each element: Ba 5d 1.367, Ca 3d 0.403 and Au 5d 0.022. So the states there are 40% Ba 5d, 35% Ca 3d, 1% Au 5d and 24% in other orbitals. The d shells of Ba and Ca are wide enough to take in part of their neighbours' states, so their shares can be too high. All the states, of both spins, per eV and atom: 0.687 at the Fermi level. Below it they average 0.863 over 0.3 eV and 0.645 over 1.5 eV, and above it 1.019 and 1.175. Averaged over about 0.1 eV, the curve that gives those means has 1.144 at its own Fermi level, so the figures at the Fermi level depend much on how the states are smeared and sampled. Within 1.5 eV of the Fermi level, and averaged over about 0.1 eV, that density is highest (1.59) at +1.35 eV. It is lowest (0.41) at the lower end of that range.", "The remaining notes are on the crystal's structure and ground state.", "The moments vanish in a run with spin–orbit coupling, so the magnetic order that is given may exist only without it."]}, "run_times": {"this_property": ["Our DFT code, r²SCAN single point with density of states, 8 runs (5 atoms, 11×11×11 k-mesh for the density of states, spin-polarised): from 41 s (6×6×6 k-mesh) to 88 s (9×9×9 k-mesh) on 4 vCPUs (AMD EPYC), summing to 8.1 min.", "Of these, the runs added for the analysis of the shells (methods run: r²SCAN) used 17 vCPU-minutes.", "Of these, the runs added for the analysis of the Fermi level (methods run: r²SCAN) used 16 vCPU-minutes.", "A calculation may also rest on runs that weren't added for it."]}}